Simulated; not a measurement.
{"formula": "K4Y3BiO8", "space_group": "R-3m", "property": "relaxed structure and formation energy", "method": {"name": "r²SCAN", "program": "dft", "known_error": "On oxides and halides in our tests, it missed measured formation enthalpies by 0.07 eV per atom and volumes by 1% on average. Its competing phases and elements may have used any of our builds. Put on one zero, their energies agreed within 0.13 meV per atom in nine of ten, but about one magnetic run in fifty ended in another state."}, "notes": ["A learned potential took the relaxation's first steps, and DFT finished it. No distortion of lower symmetry was looked for, except any that an order of spins or orbitals brings, so the crystal may be unstable against one.", "The values with spin–orbit coupling rest on a further run, with no atom moved. All the others leave it out. In our tests on four compounds of Pb, formation energies lay 0.12 eV per atom below measured enthalpies on average without the coupling, and 0.03 below with it.", "The hull is built from a list of measured and predicted phases of these elements, in the same method. Most of those were relaxed by a learned potential and then loosely by DFT, which in a few left the potential's cell as it was.", "In our tests the cohesive energies of 22 transition metals missed by 0.4 eV per atom on average, and a compound carries its elements' errors in proportion.", "Without spin–orbit coupling, which lowers free atoms of Tl, Pb, Bi and Po, the cohesive energy is too high.", "A label such as K1 counts that element's sites, in the structure's order.", "The formation energy is relative to bcc K, hcp Y (ferromagnetic in r²SCAN, unlike the real metal; the moments lower that metal by about 40 meV per Y atom), rhombohedral Bi and O₂ molecules.", "Our list of phases has no other structure of this formula, so none was compared.", "With spin–orbit coupling a gap in r²SCAN is usually too narrow, so it needn't be nearer the real one than the gap without."], "caution": "Some of these results are doubtful; see the notes after them.", "values": {"formation_energy_eV_per_atom": -2.612, "energy_above_hull_meV_per_atom": 23, "cohesive_energy_eV_per_atom": 5.16, "band_gap_eV": 3.29, "density_g_per_cm3": 4.83, "volume_Å3_per_atom": 16.35, "magnetic_order": "none", "formation_energy_with_spin_orbit_eV_per_atom": -2.583, "band_gap_with_spin_orbit_eV": 2.91, "dimensions_of_bonding": 3, "is_polar": false, "nearest_neighbours_Å": {"Y–O": 2.31, "Bi–O": 2.4, "K–O": 2.73}, "neighbours": {"K1": "6 O at 2.73 Å [KO₆ octahedron, angles 76 to 104°]", "K2": "6 O (2 at 2.80 and 4 at 2.81 Å) [KO₆ octahedron, angles 77 to 103°]", "Y": "6 O (4 at 2.31 and 2 at 2.32 Å) [YO₆ octahedron, angles 82 to 98°]", "Bi": "6 O at 2.40 Å [BiO₆ octahedron, angles 82 to 98°]", "O1": "3 Y at 2.32 Å and 3 K at 2.80 Å", "O2": "2 Y at 2.31 Å, 1 Bi at 2.40 Å and 3 K (1 at 2.73 and 2 at 2.81 Å)"}, "shortest_distances_of_other_pairs_Å": {"K–K": 3.49, "Y–Y": 3.49, "Y–Bi": 3.49, "K–Y": 3.7, "K–Bi": 3.7}, "lowest_mixture_of_other_formulas": [{"formula": "KYO2", "space_group": "R-3m", "share_of_atoms": 0.75, "formation_energy_eV_per_atom": -3.015, "structure_is_from": "the Materials Project"}, {"formula": "KBiO2", "space_group": "C2/c", "share_of_atoms": 0.25, "formation_energy_eV_per_atom": -1.496, "structure_is_from": "the Materials Project"}], "energy_above_that_mixture_meV_per_atom": 23}, "structure": {"cell": {"a": 6.98, "c": 18.599}, "sites": [["K", "3a", 0, 0, 0], ["K", "9e", 0.5, 0, 0], ["Y", "9d", 0.5, 0, 0.5], ["Bi", "3b", 0, 0, 0.5], ["O", "6c", 0, 0, 0.2285], ["O", "18h", 0.1607, 0.8393, 0.1029]], "relaxed_in": "r²SCAN", "before_relaxation": {"source": "a calculated one from the Alexandria database", "space_group": "R-3m", "cell": {"a": 7.047, "c": 18.822}, "sites": [["K", "3a", 0, 0, 0], ["K", "9e", 0.5, 0, 0], ["Y", "9d", 0.5, 0, 0.5], ["Bi", "3b", 0, 0, 0.5], ["O", "6c", 0, 0, 0.2284], ["O", "18h", 0.1608, 0.8392, 0.1029]]}}, "notes_on_the_results": {"notes": ["Through its 6 O, Y shares edges with 4 Y and 2 Bi. Through its 6 O, Bi shares edges with 6 Y. That count leaves out K.", "No moments survive from a start with parallel spins.", "Whether the band gap is direct is left open, since the calculated cell is nearly 4 copies of a smaller one, whose bands it folds together.", "Without spin–orbit coupling, a wide gap in r²SCAN of an oxide of Bi is typically within about 10% of the measured edge of absorption."]}, "run_times": {"relaxation_and_ground_state": ["The learned potential PET-MAD, first guess at the structure, which DFT may not use (16 atoms): 9 s on 4 vCPUs (Intel Xeon).", "r²SCAN single point, 3 runs (16 atoms): from 12 s (3×3×3 k-mesh) to 27 s (162 k-points) on 4 vCPUs (Intel Xeon), summing to 57 s.", "r²SCAN relaxation (16 atoms, 50 k-points, 5 steps): 30 s on 4 vCPUs (Intel Xeon).", "r²SCAN single point with band energies, 3 runs (16 atoms, 50 k-points): from 11 s (bands at 15 k-points) to 28 s (bands at 26 k-points) on 4 vCPUs (Intel Xeon), summing to 67 s.", "r²SCAN+SOC single point with band energies, 2 runs (16 atoms, 3×3×3 k-mesh): 6 s (bands at 10 k-points) and 11 s (with a search for the band edges over many further k-points) on 16 vCPUs.", "Together these used 15 vCPU-minutes."]}}